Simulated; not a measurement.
{"formula": "FrNiI3", "space_group": "P6_3/mmc", "property": "altermagnetism and spin splitting", "method": {"name": "r²SCAN+U+rVV10 (U = 2.4 eV on Ni)", "program": "dft", "known_error": "Its classing of a given order agreed with a second analysis for all 137 antiferromagnets in our tests, so it is as sure as the calculated order and structure."}, "notes": ["These values belong to the calculated collinear order, which may well not be the real one, and another order would have others.", "The values leave out spin–orbit coupling.", "The remaining notes are on the crystal's structure and ground state.", "Nearly all the compounds of Fr from which the hull is built are copies of like elements' compounds, so a missing competing phase is likelier than usual.", "In our tests on five chlorides and bromides, the gap in r²SCAN with a U was up to 1.5 eV too narrow.", "With spin–orbit coupling a gap in r²SCAN+U+rVV10 is usually too narrow, so it needn't be nearer the real one than the gap without.", "r²SCAN+U+rVV10 can choose the wrong magnetic order, or give one to a crystal that really has none."], "caution": "The crystal's structure or ground state is in some doubt; see the notes after the results.", "values": {"is_altermagnet": false, "largest_spin_moment_within_a_sphere_μB": 1.54, "best_other_order_less_best_altermagnet_meV_per_magnetic_atom": -2.6}, "structure": {"cell": {"a": 8.059, "c": 6.717}, "sites": [["Fr", "2c", "1/3", "2/3", 0.25], ["Ni", "2a", 0, 0, 0], ["I", "6h", 0.8413, 0.6826, 0.25]], "relaxed_in": "r²SCAN+U+rVV10 (U = 2.4 eV on Ni)", "starting_structure": "a guess, made by putting other elements into another crystal's structure, with its cell estimated from like compounds, by learned potentials and a fit to DFT's volumes"}, "ground_state": {"method": "r²SCAN+U+rVV10", "program": "dft", "energy_above_hull_meV_per_atom": 0, "magnetic_order": "antiferromagnetic"}, "notes_on_the_results": {"notes": ["In the calculated order, spins are opposed in all of the Ni–Ni pairs at 3.36 Å. The real crystal's pattern can be another.", "It isn't an altermagnet, since a translation takes one spin's atoms to the other's, which makes the two spins' bands the same at every k-point. Of the orders that were searched, the best altermagnet lies 2.6 meV per Ni higher. That compares the best order of each sort on the structure and k-points of the search's rougher runs, and so leaves out what each gains by relaxing. The two oppose about the same shares of the near pairs of spins, so a list of orders by those shares may show them as one.", "The remaining notes are on the crystal's structure and ground state.", "The ground state's band edges weren't searched for again with spin–orbit coupling, so its gap with that may be too wide."]}}